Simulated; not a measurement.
{"series": "The ions of MH(chd), in the gas", "what_changes": "the central atom, M", "about": "These values are gathered from the members' own records, and the series may have further members that aren't given here. A pair of members is compared in the methods that have both. The methods disagree on it if two put it in opposite orders, each by more than any stated margin, and it's otherwise too close to tell if one is within that margin. Signs are counted likewise. A percentage is null where the mean size is within the margin. Agreement between methods doesn't show that they're right.", "quantities": [{"quantity": "the vertical ionisation energy, in eV", "methods_and_checks": ["Single points in PySCF, in a triple-zeta basis with diffuse functions (quadruple zeta for CCSD(T)), on ωB97X-D3(BJ) structures, with a shared spin–orbit shift and, unless the value is vertical, zero-point energy. A member may never have been made. The check that follows covers only the members that are marked as within it. On 24 measured vertical ionisation energies of transition metals' compounds (d⁰ and d¹⁰ halides and oxides, metallocenes and two carbonyls), ωB97M-V is off by a mean of 0.22 eV (2.3%), which passes the limit of 5% that was set beforehand, as do its trends."], "members": [{"member": "CoH(chd)", "note": "In the reference determinant of CCSD(T), CoH(chd) is a mixture of spins (⟨S²⟩ is 2.37, against 2.00 for a pure triplet), which makes CCSD(T) and B2GP-PLYP-D3(BJ) less sure.", "ωB97M-V": 7.52, "PBE0-D3(BJ)": 7.49, "r²SCAN-D4": 7.6, "B2GP-PLYP-D3(BJ)": 7.35, "CCSD(T)": 7.57}, {"member": "RhH(chd)", "ωB97M-V": 7.37, "PBE0-D3(BJ)": 7.3, "r²SCAN-D4": 7.33, "B2GP-PLYP-D3(BJ)": 7.59, "CCSD(T)": 7.55}, {"member": "IrH(chd)", "ωB97M-V": 7.64, "PBE0-D3(BJ)": 7.6, "r²SCAN-D4": 7.58, "B2GP-PLYP-D3(BJ)": 7.77, "CCSD(T)": 7.82}], "agreement": {"margin": 0.05, "all methods": {"on_each_member's_sign": {"agree": 3, "disagree": 0}, "on_each_pair's_order": {"agree": 1, "disagree": 1, "too_close_to_tell": 1}}, "PBE0-D3(BJ) against ωB97M-V": {"on_each_member's_sign": {"agree": 3, "disagree": 0}, "on_each_pair's_order": {"agree": 3, "disagree": 0}, "mean_difference": -0.0467, "mean_absolute_difference_as_percent_of_the_mean_size": 0.6, "mean_absolute_difference_in_changes_between_members_as_percent_of_their_mean_size": 14.8}, "r²SCAN-D4 against ωB97M-V": {"on_each_member's_sign": {"agree": 3, "disagree": 0}, "on_each_pair's_order": {"agree": 2, "disagree": 0, "too_close_to_tell": 1}, "mean_difference": -0.00667, "mean_absolute_difference_as_percent_of_the_mean_size": 0.8, "mean_absolute_difference_in_changes_between_members_as_percent_of_their_mean_size": 51.9}, "B2GP-PLYP-D3(BJ) against ωB97M-V": {"on_each_member's_sign": {"agree": 3, "disagree": 0}, "on_each_pair's_order": {"agree": 2, "disagree": 1}, "mean_difference": 0.06, "mean_absolute_difference_as_percent_of_the_mean_size": 2.3, "mean_absolute_difference_in_changes_between_members_as_percent_of_their_mean_size": 144.4}, "CCSD(T) against ωB97M-V": {"on_each_member's_sign": {"agree": 3, "disagree": 0}, "on_each_pair's_order": {"agree": 2, "disagree": 0, "too_close_to_tell": 1}, "mean_difference": 0.137, "mean_absolute_difference_as_percent_of_the_mean_size": 1.8, "mean_absolute_difference_in_changes_between_members_as_percent_of_their_mean_size": 48.1}}}, {"quantity": "the adiabatic ionisation energy, in eV", "methods_and_checks": ["Single points in PySCF, in a triple-zeta basis with diffuse functions (quadruple zeta for CCSD(T)), on ωB97X-D3(BJ) structures, with a shared spin–orbit shift and, unless the value is vertical, zero-point energy. A member may never have been made. Each ion has the lowest form that any start reached. Other isomers weren't searched for, and may lie lower. The check that follows covers only the members that are marked as within it. On 23 measured adiabatic ionisation energies of transition metals' compounds (small oxides, carbonyls, Cp compounds and three monofluorides), ωB97M-V is off by a mean of 0.22 eV (2.9%), which passes the limit of 5% that was set beforehand, as do its trends."], "members": [{"member": "CoH(chd)", "note": "CoH(chd)⁺ has 1 new C–H contact at a bonding distance (1.14 Å). So this value isn't comparable with an intact ion's. In the reference determinant of CCSD(T), CoH(chd) is a mixture of spins (⟨S²⟩ is 2.37, against 2.00 for a pure triplet), which makes CCSD(T) and B2GP-PLYP-D3(BJ) less sure. In ωB97M-V, CoH(chd)⁺ is a mixture of spins (⟨S²⟩ is 1.17, against 0.75 for a pure doublet), and no energy is corrected for that.", "ωB97M-V": 6.7, "PBE0-D3(BJ)": 6.7, "r²SCAN-D4": 6.88, "B2GP-PLYP-D3(BJ)": 6.37, "CCSD(T)": 6.75}, {"member": "RhH(chd)", "note": "RhH(chd)⁺ has 1 stretched or broken Rh–H bond (2.75 Å) and 1 new C–H contact at a bonding distance (1.11 Å). So this value isn't comparable with an intact ion's.", "ωB97M-V": 6.4, "PBE0-D3(BJ)": 6.41, "r²SCAN-D4": 6.65, "B2GP-PLYP-D3(BJ)": 6.78, "CCSD(T)": 6.72}, {"member": "IrH(chd)", "ωB97M-V": 7.55, "PBE0-D3(BJ)": 7.49, "r²SCAN-D4": 7.48, "B2GP-PLYP-D3(BJ)": 7.6, "CCSD(T)": 7.67}], "agreement": {"margin": 0.05, "all methods": {"on_each_member's_sign": {"agree": 3, "disagree": 0}, "on_each_pair's_order": {"agree": 2, "disagree": 1}}, "PBE0-D3(BJ) against ωB97M-V": {"on_each_member's_sign": {"agree": 3, "disagree": 0}, "on_each_pair's_order": {"agree": 3, "disagree": 0}, "mean_difference": -0.0167, "mean_absolute_difference_as_percent_of_the_mean_size": 0.3, "mean_absolute_difference_in_changes_between_members_as_percent_of_their_mean_size": 6.1}, "r²SCAN-D4 against ωB97M-V": {"on_each_member's_sign": {"agree": 3, "disagree": 0}, "on_each_pair's_order": {"agree": 3, "disagree": 0}, "mean_difference": 0.12, "mean_absolute_difference_as_percent_of_the_mean_size": 2.4, "mean_absolute_difference_in_changes_between_members_as_percent_of_their_mean_size": 27.8}, "B2GP-PLYP-D3(BJ) against ωB97M-V": {"on_each_member's_sign": {"agree": 3, "disagree": 0}, "on_each_pair's_order": {"agree": 2, "disagree": 1}, "mean_difference": 0.0333, "mean_absolute_difference_as_percent_of_the_mean_size": 3.7, "mean_absolute_difference_in_changes_between_members_as_percent_of_their_mean_size": 61.7}, "CCSD(T) against ωB97M-V": {"on_each_member's_sign": {"agree": 3, "disagree": 0}, "on_each_pair's_order": {"agree": 2, "disagree": 0, "too_close_to_tell": 1}, "mean_difference": 0.163, "mean_absolute_difference_as_percent_of_the_mean_size": 2.4, "mean_absolute_difference_in_changes_between_members_as_percent_of_their_mean_size": 23.5}}}, {"quantity": "the adiabatic electron affinity, in eV", "methods_and_checks": ["Single points in PySCF, in a triple-zeta basis with diffuse functions (quadruple zeta for CCSD(T)), on ωB97X-D3(BJ) structures, with a shared spin–orbit shift and, unless the value is vertical, zero-point energy. A member may never have been made. Each ion has the lowest form that any start reached. Other isomers weren't searched for, and may lie lower. The check that follows covers only the members that are marked as within it. On 36 measured adiabatic electron affinities of transition metals' compounds (mostly oxides and carbonyls, with only two halides), ωB97M-V is off by a mean of 0.20 eV (9.8%), which passes the limit of 12% that was set beforehand, as do its trends."], "members": [{"member": "CoH(chd)", "note": "The methods disagree on the spin of CoH(chd)⁻: the doublet is lower in r²SCAN-D4 and B2GP-PLYP-D3(BJ), by up to 0.34 eV. The relaxed CoH(chd)⁻ is taken as the quartet in every method. In the reference determinant of CCSD(T), CoH(chd) is a mixture of spins (⟨S²⟩ is 2.37, against 2.00 for a pure triplet), which makes CCSD(T) and B2GP-PLYP-D3(BJ) less sure.", "ωB97M-V": 0.59, "PBE0-D3(BJ)": 0.58, "r²SCAN-D4": 0.54, "B2GP-PLYP-D3(BJ)": 0.66, "CCSD(T)": 0.63}, {"member": "RhH(chd)", "ωB97M-V": 0.75, "PBE0-D3(BJ)": 0.76, "r²SCAN-D4": 0.8, "B2GP-PLYP-D3(BJ)": 0.64, "CCSD(T)": 0.79}, {"member": "IrH(chd)", "ωB97M-V": 0.61, "PBE0-D3(BJ)": 0.56, "r²SCAN-D4": 0.6, "B2GP-PLYP-D3(BJ)": 0.54, "CCSD(T)": 0.6}], "agreement": {"margin": 0.05, "all methods": {"on_each_member's_sign": {"agree": 3, "disagree": 0}, "on_each_pair's_order": {"agree": 1, "disagree": 1, "too_close_to_tell": 1}}, "PBE0-D3(BJ) against ωB97M-V": {"on_each_member's_sign": {"agree": 3, "disagree": 0}, "on_each_pair's_order": {"agree": 2, "disagree": 0, "too_close_to_tell": 1}, "mean_difference": -0.0167, "mean_absolute_difference_as_percent_of_the_mean_size": 3.6, "mean_absolute_difference_in_changes_between_members_as_percent_of_their_mean_size": 37.5}, "r²SCAN-D4 against ωB97M-V": {"on_each_member's_sign": {"agree": 3, "disagree": 0}, "on_each_pair's_order": {"agree": 2, "disagree": 0, "too_close_to_tell": 1}, "mean_difference": -0.00333, "mean_absolute_difference_as_percent_of_the_mean_size": 5.6, "mean_absolute_difference_in_changes_between_members_as_percent_of_their_mean_size": 62.5}, "B2GP-PLYP-D3(BJ) against ωB97M-V": {"on_each_member's_sign": {"agree": 3, "disagree": 0}, "on_each_pair's_order": {"agree": 1, "disagree": 0, "too_close_to_tell": 2}, "mean_difference": -0.0367, "mean_absolute_difference_as_percent_of_the_mean_size": 12.8, "mean_absolute_difference_in_changes_between_members_as_percent_of_their_mean_size": 112.5}, "CCSD(T) against ωB97M-V": {"on_each_member's_sign": {"agree": 3, "disagree": 0}, "on_each_pair's_order": {"agree": 2, "disagree": 0, "too_close_to_tell": 1}, "mean_difference": 0.0233, "mean_absolute_difference_as_percent_of_the_mean_size": 4.6, "mean_absolute_difference_in_changes_between_members_as_percent_of_their_mean_size": 31.3}}}, {"quantity": "the peak of the total cross section for ionisation by electrons, in Å²", "methods_and_checks": ["The binary-encounter-Bethe (BEB) model, on PySCF's Hartree–Fock orbitals with its threshold moved to DFT's ionisation energy, or on G₀W₀'s levels from ωB97X-D3(BJ). Both have core potentials beyond Ne. On 1 measured peak cross section of a transition metal's compound, BEB on Hartree–Fock's levels is off by 0.30 Å² (2.0%), but that is too few to judge."], "members": [{"member": "CoH(chd)", "note": "In the reference determinant of CCSD(T), CoH(chd) is a mixture of spins (⟨S²⟩ is 2.37, against 2.00 for a pure triplet), which makes CCSD(T) and B2GP-PLYP-D3(BJ) less sure.", "BEB on Hartree–Fock's levels": 16.6, "BEB on G₀W₀'s levels": 19.6}, {"member": "RhH(chd)", "BEB on Hartree–Fock's levels": 20.5, "BEB on G₀W₀'s levels": 24.0}, {"member": "IrH(chd)", "BEB on Hartree–Fock's levels": 21.0, "BEB on G₀W₀'s levels": 24.1}], "agreement": {"BEB on G₀W₀'s levels against BEB on Hartree–Fock's levels": {"on_each_member's_sign": {"agree": 3, "disagree": 0}, "on_each_pair's_order": {"agree": 3, "disagree": 0}, "mean_difference": 3.2, "mean_absolute_difference_as_percent_of_the_mean_size": 16.5, "mean_absolute_difference_in_changes_between_members_as_percent_of_their_mean_size": 11.4}}}, {"quantity": "the mean static electronic polarisability, in Å³", "methods_and_checks": ["ωB97M-V without its VV10 term, in PySCF, with all electrons in x2c-TZVPPall and diffuse functions. The polarisability is the electronic part alone, from the dipole in small static fields. The check that follows covers only the members that are marked as within it. On 16 measured polarisabilities (of hydrides, halides, three metallocenes and OsO4), ωB97M-V is off by a mean of 0.31 Å³ (3.6%), which passes the limit of 6% that was set beforehand, as do its trends."], "members": [{"member": "CoH(chd)", "note": "In the reference determinant of CCSD(T), CoH(chd) is a mixture of spins (⟨S²⟩ is 2.37, against 2.00 for a pure triplet), which makes CCSD(T) and B2GP-PLYP-D3(BJ) less sure.", "ωB97M-V": 14.8}, {"member": "RhH(chd)", "ωB97M-V": 15.2}, {"member": "IrH(chd)", "ωB97M-V": 15.3}]}]}